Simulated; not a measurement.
{"formula": "Mg3Pd2Sn3", "space_group": "Cmcm", "property": "optical response and colour of a metal", "method": {"name": "r²SCAN", "program": "dft", "known_error": "In our tests on 21 metals, its reflectance near 633 nm missed the measured one by 4 percentage points in the median, but by 19 to 28 in copper, TiN and AuAl₂, and in an earlier test by 38 in VN."}, "notes": ["The spectrum is that of independent particles, without local fields or spin–orbit coupling. The free electrons' damping isn't calculated, but taken as 0.1 eV. The transitions between bands are smeared by 0.1 eV, and their lifetimes, which would smooth peaks and dips, are left out.", "A reflectance is a flat surface's at normal incidence, and the colour is that of its mirror reflection in daylight. They and ε are means over polarisations. The film is free-standing and has that mean ε, and the sunlight is AM1.5G. The sphere is far smaller than the wavelength, and a value for a range is a mean over photon energy.", "The lowest plasmon is taken as the first energy at which ε₁ rises through zero with an ε₂ under 2, or under 5 if that zero is sharp. The strongest peak of energy loss can lie far higher. Over 8 eV ε₁ often grazes zero, so the plasmon can be many eV wide, and another zero could have counted. Its energy hasn't been tested against measurement.", "The remaining notes are on the crystal's structure and ground state.", "r²SCAN puts grey tin, the reference for Sn, about 0.1 eV per atom too far below white tin, the metal (against the real difference in Mehl et al., arXiv:2010.07168). So a metal's formation energy can be about 0.1 eV too high for each Sn atom, as our fit to measured intermetallics also finds, with a wide scatter. That changes its energy above the hull only where elemental Sn is a competing phase."], "values": {"unscreened_plasma_energy_of_free_electrons_eV": 4.77, "least_unscreened_plasma_energy_over_polarisations_eV": 3.6, "polarisation_of_plasmon_and_onset": "along c", "lowest_plasmon_eV": 13.43, "interband_onset_eV": null, "reflectance_percent": {"450 nm": 58, "550 nm": 57, "633 nm": 61, "650 nm": 61}, "permittivity_at_633_nm": {"ε1": -5.4, "ε2": 20}, "interband_ε2": {"0.5 eV": 78, "0.75 eV": 33, "1 eV": 26, "1.25 eV": 21, "1.5 eV": 24, "2 eV": 19, "3 eV": 13, "5 eV": 5.1}, "plasmonic_quality_−ε1/ε2_at_633_nm": 0.27, "colour_CIELAB": {"L*": 81, "a*": 2, "b*": 0, "C*": 2}, "sunlight_absorbed_by_an_opaque_piece_percent": 36, "daylight_through_a_10_nm_film_percent": 23, "width_of_hyperbolic_range_eV": 0.0, "absorption_of_a_small_sphere_in_water_um2_per_um3": {"400 to 700 nm": 16, "700 to 1350 nm": 5.1}, "mean_interband_ε2_from_800_to_2500_nm": 31}, "structure": {"cell": {"a": 4.246, "b": 9.844, "c": 16.251}, "sites": [["Mg", "4c", 0, 0.1759, 0.25], ["Mg", "8f", 0, 0.4443, 0.1271], ["Pd", "8f", 0, 0.2689, 0.6164], ["Sn", "4c", 0, 0.8874, 0.25], ["Sn", "8f", 0, 0.1376, 0.035]], "relaxed_in": "r²SCAN", "starting_structure": "a calculated one from the Alexandria database"}, "ground_state": {"method": "r²SCAN", "program": "dft", "energy_above_hull_meV_per_atom": 86, "magnetic_order": "none"}, "notes_on_the_results": {"notes": ["The free electrons' plasma energy is 4.77 eV (5.0 along a, 3.6 along b and 5.5 along c). The plasmon is given for light polarised along c, where the crystal conducts best. With the transitions between bands, the lowest plasmon lies at 13.43 eV, where that polarisation's ε₁ rises through zero and ε₂, with the free electrons' part, is 0.59.", "For light polarised along c, the ε₂ of the transitions between bands is already over 1 at 0.3 eV, the lowest energy that is looked at, so no onset is given. A clear window, in which it stays under 1 just above the plasmon, is looked for only where the plasmon lies under 5 eV.", "At 633 nm, depending on the polarisation, it reflects 58% along a, 59% along b and 65% along c, a contrast of 8 points by the unrounded values.", "The absorption of a small sphere of it in water has no strong, clear peak between 0.5 and 5 eV, but rises to 105 μm² per μm³ by 5 eV. The sphere's plasmon needs ε₁ near −3.5 and a small ε₂.", "From 1.10 eV to 1.94 eV, ε₁ is negative for one polarisation and positive for another. But to count as hyperbolic it has to be larger in size than ε₂ in both, and no such range is 0.05 eV wide. Within that stretch it comes nearest at 1.44 eV, where ε is −7.6 + 22i along a, 11 + 25i along b and −12 + 22i along c."]}, "run_times": {"this_property": ["r²SCAN single point with independent-particle optics (16 atoms, 240 k-points, 120-point k-mesh for the optics, 227 bands, k·p interpolation between the k-points): 49 s on 16 vCPUs (AMD EPYC)."]}}